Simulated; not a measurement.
{"formula": "MnFeZn2", "space_group": "Cmmm", "property": "Bader charges", "method": {"name": "r²SCAN, with Bader's analysis of the density", "program": "our DFT code", "known_error": "In our tests on over 100 crystals, our DFT code's and VASP's mean charges of an element differed by 0.01 e in the median, and by about 0.3 e at most, in perchlorates, where our DFT code's match a calculation with all the electrons."}, "notes": ["A Bader charge is not an oxidation state: in a salt it's usually smaller, and in an alloy it also counts how the atoms share the space.", "Our own script averages the atoms' charges, and gives any maximum of the density on a bond between two like atoms of a non-metal or metalloid to those atoms.", "Electrons between the atoms, as in an electride, count as an atom's unless the density has a maximum there.", "The remaining notes are on the crystal's structure and ground state.", "r²SCAN puts the magnetic metals Cr, Fe and Co too low in energy beside many of their compounds, so one that has been made can seem unstable, most of all where that element is among its competing phases.", "r²SCAN can give a metal moments that are too large, or that the real one lacks, and can choose the wrong order."], "structure": {"cell": {"a": 5.242, "b": 7.551, "c": 2.643}, "sites": [["Mn", "2a", 0, 0, 0], ["Fe", "2b", 0.5, 0, 0], ["Zn", "4f", 0.25, 0.25, 0.5]], "relaxed_in": "r²SCAN", "starting_structure": "a calculated one from the Alexandria database"}, "values": {"mean_charges_e": {"Mn": 0.34, "Fe": 0.05, "Zn": -0.2}, "mean_basin_volumes_Å3": {"Mn": 12.3, "Fe": 13.0, "Zn": 13.5}}, "ground_state": {"method": "r²SCAN", "program": "our DFT code", "energy_above_hull_meV_per_atom": 37, "magnetic_order": "ferromagnetic"}, "run_times": {"this_property": ["Our DFT code, r²SCAN single point with Bader charges (4 atoms, 3,888 k-points, spin-polarised): 26 s on 16 vCPUs (AMD EPYC)."]}}